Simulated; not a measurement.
{"material": "IrSn on AlGaSb₂(001)", "family": "metallic compounds on III–V and II–VI semiconductors", "design": {"semiconductor": "AlGaSb2", "face": "(001)", "contact": "IrSn"}, "name": "IrSn on AlGaSb₂(001)", "semiconductor": "AlGaSb2", "semiconductor_face": "(001)", "contact": "IrSn", "contact_structure": "relaxed from COD 1522618", "contact_space_group": "P6_3/mmc", "spin": "none, so any magnetic order is left out", "terminating_element": null, "segregated_element": null, "method": "Periodic cells of alternating semiconductor and contact, each with two interfaces and its own orientation of the contact, which takes the strain. The learned potential PET-MAD chose each cell's endings and arrangement. Our DFT code then relaxed all but the semiconductor's middle in r²SCAN (PAW, 480 eV). A barrier joins r²SCAN's Fermi level to the bulk's HSE06 band edges through the electrostatic potential in that middle, with spin–orbit coupling in the valence edge. It and the interface energy are means of the cell's two interfaces. The interface energy is against the bulk semiconductor and the strained contact, whose strain energy is the learned potential's, at the chemical potentials given, which are in the middle of any range that is left free, and against the pure element for any added atoms. That with no reservoir has each cell at the potentials that favour it least, of those that the two crystals allow with the difference between the two mixed elements held as given. A relaxation has settled once its forces are under 0.12 eV/Å and the next step promises under 0.03 eV, or once they are under 0.35 eV/Å and two steps have gained under 0.03 eV.", "check_against_measurements": {"summary": "This method failed its comparison with measurements on such contacts. Against 47 published barriers of cleanly laid contacts on III–V crystals, nearly all pure metals and two on an antimony-covered face, it was 0.30 eV off (root mean square), and 0.19 eV too low on average. The difference between two contacts on one crystal was 0.22 eV off, which is worse than the 0.17 eV of predicting none, though the difference between two semiconductors under one metal did beat that. These compounds, the ordered alloys and interface energies are unchecked. So these values are this method's, and aren't known to be a real contact's.", "properties": {}}, "notes": ["every interface is clean and at 0 K; the search lets the outer 3 to 4 Å of each crystal mix, which for a reactive metal can take up most or all of the contact, as that may be only 11 Å thick", "the search is short and can miss the lowest arrangement, and the barriers have no image lowering or band bending", "the k-mesh is shifted to leave out the zone's centre, so states at a band's very edge aren't sampled; a negative barrier means that the Fermi level lies in the band, and its size is rough", "VASP supplied the band edges' small steps from the k-mesh to the true extrema, and the spin–orbit shift", "the two mixed elements' chemical potentials differ as the energies of formation of AlSb and GaSb do, or as nearly as the contact allows", "AlGaSb₂ is an ordered crystal, which stands for the alloy with equal parts", "a parent compound's calculated gap is 0.2 to 0.4 eV too narrow, so this crystal's is probably narrower than the real alloy's"], "caution": "Some of these results are doubtful; see the notes after them.", "electron_barrier_eV": 0.42, "hole_barrier_eV": 0.43, "hse06_band_gap_eV": 0.85, "interface_energy_J_per_m2": 0.49, "interface_energy_with_no_reservoir_J_per_m2": 0.75, "values_are": "means over the cells", "cells_without_a_result": 0, "barrier_standard_error_eV": 0.14, "barrier_standard_error_is": "from the 0.14 eV by which such a contact's cells usually scatter", "chemical_potentials_against_the_elements_eV": {"Al": -0.3, "Ga": -0.23, "Sb": -0.23, "Ir": -0.32, "Sn": -0.32}, "cells": [{"contact_face": "(10-10)", "contact_strains_percent": [3.8, -2.3], "area_angstrom2": 114.0, "formula": "Al33Ga24Ir40Sb48Sn35", "electron_barrier_eV": 0.42, "hole_barrier_eV": 0.43, "interface_energy_J_per_m2": 0.49, "depth_of_the_deepest_atom_whose_bonding_differs_from_the_bulks_angstrom": 6.2, "k_mesh": [4, 2, 1], "largest_force_eV_per_angstrom": 0.095, "relaxation_settled": true, "thickest_mixed_layer_angstrom": 3.4, "contact_atoms": 75, "contact_atoms_over_3.6_angstrom_from_the_semiconductors": 31, "structure_from_the_learned_potential": {"lattice_angstrom": [[4.358, 8.716, 0.0], [-8.716, 8.716, 0.0], [0.468, -3.485, 38.415]], "species": ["Sn", "Sn", "Sn", "Sn", "Sn", "Sn", "Sn", "Sn", "Sn", "Sn", "Ir", "Ir", "Ir", "Ir", "Ir", "Ir", "Ir", "Al", "Ir", "Al", "Al", "Al", "Al", "Al", "Al", "Al", "Ir", "Sb", "Sb", "Sb", "Sb", "Sb", "Sb", "Ir", "Ga", "Ga", "Ga", "Ga", "Ga", "Ga", "Sb", "Sb", "Sb", "Sb", "Sb", "Sb", "Al", "Al", "Al", "Al", "Al", "Al", "Sb", "Sb", "Sb", "Sb", "Sb", "Sb", "Ga", "Ga", "Ga", "Ga", "Ga", "Ga", "Sb", "Sb", "Sb", "Sb", "Sb", "Sb", "Al", "Al", "Al", "Al", "Al", "Al", "Sb", "Sb", "Sb", "Sb", "Sb", "Sb", "Ga", "Ga", "Ga", "Ga", "Ga", "Ga", "Sb", "Sb", "Sb", "Sb", "Sb", "Sb", "Al", "Al", "Al", "Al", "Al", "Al", "Sb", "Sb", "Sb", "Sb", "Sb", "Sb", "Ga", "Ga", "Ga", "Ga", "Ga", "Ga", "Sb", "Sb", "Sb", "Sb", "Sb", "Sb", "Sn", "Sn", "Al", "Al", "Al", "Al", "Al", "Sn", "Sn", "Sn", "Al", "Al", "Ir", "Ir", "Ir", "Ir", "Ir", "Ir", "Ir", "Ir", "Ir", "Ir", "Sn", "Sn", "Sn", "Sn", "Sn", "Sn", "Sn", "Sn", "Sn", "Sn", "Ir", "Ir", "Ir", "Ir", "Ir", "Ir", "Ir", "Ir", "Ir", "Ir", "Sn", "Sn", "Sn", "Sn", "Sn", "Sn", "Sn", "Sn", "Sn", "Sn", "Ir", "Ir", "Ir", "Ir", "Ir", "Ir", "Ir", "Ir", "Ir", "Ir"], "cartesian_positions_angstrom": [[-3.526, 7.905, -14.237], [-6.194, 13.081, -14.122], [-1.076, 2.636, -13.999], [-0.069, 9.354, -13.936], [-2.832, 14.638, -13.999], [2.916, 7.953, -13.192], [-3.329, 11.627, -12.935], [0.263, 12.724, -12.975], [-0.678, 6.046, -12.968], [-6.906, 9.861, -12.804], [-3.218, 6.383, -12.092], [-1.774, 3.893, -11.512], [-1.844, 13.692, -11.646], [-5.786, 12.15, -11.652], [-1.07, 10.644, -11.702], [-3.553, 16.09, -11.747], [-0.622, 1.21, -11.599], [-5.434, 7.43, -12.156], [0.838, 7.846, -11.497], [0.57, 3.367, -11.156], [2.12, 5.731, -11.304], [1.348, 10.409, -11.225], [-1.891, 8.357, -11.278], [-4.09, 13.682, -10.686], [-3.125, 10.709, -10.133], [3.337, 7.945, -10.131], [-4.123, 8.287, -10.057], [-5.857, 10.407, -9.534], [-2.775, 5.895, -9.622], [-6.475, 6.802, -9.534], [-1.075, 2.35, -9.132], [0.005, 6.775, -9.19], [-0.447, 11.006, -9.092], [-2.407, 12.908, -8.87], [-4.317, 4.556, -7.74], [-4.308, 8.621, -7.679], [-4.626, 12.388, -8.033], [-0.028, -0.119, -7.837], [0.058, 4.42, -7.743], [-0.032, 8.831, -7.574], [-2.179, 13.075, -6.152], [-6.537, 8.716, -6.152], [2.179, 4.358, -6.152], [2.179, 8.716, -6.152], [-2.179, 4.358, -6.152], [-2.179, 8.716, -6.152], [-2.179, 10.896, -4.608], [-6.537, 6.537, -4.608], [-6.537, 10.896, -4.608], [2.179, 6.537, -4.608], [-2.179, 2.179, -4.608], [-2.179, 6.537, -4.608], [0.0, 10.896, -3.064], [-4.358, 6.537, -3.064], [-4.358, 10.896, -3.064], [-4.358, 15.254, -3.064], [0.0, 2.179, -3.064], [0.0, 6.537, -3.064], [-4.358, 4.358, -1.532], [-4.358, 8.716, -1.532], [-4.358, 13.075, -1.532], [0.0, 0.0, -1.532], [0.0, 4.358, -1.532], [0.0, 8.716, -1.532], [-2.179, 13.075, 0.0], [-6.537, 8.716, 0.0], [2.179, 4.358, 0.0], [2.179, 8.716, 0.0], [-2.179, 4.358, 0.0], [-2.179, 8.716, 0.0], [-2.179, 10.896, 1.544], [-6.537, 6.537, 1.544], [-6.537, 10.896, 1.544], [2.179, 6.537, 1.544], [-2.179, 2.179, 1.544], [-2.179, 6.537, 1.544], [0.0, 10.896, 3.088], [-4.358, 6.537, 3.088], [-4.358, 10.896, 3.088], [-4.358, 15.254, 3.088], [0.0, 2.179, 3.088], [0.0, 6.537, 3.088], [-4.358, 4.358, 4.62], [-4.358, 8.716, 4.62], [-4.358, 13.075, 4.62], [0.0, 0.0, 4.62], [0.0, 4.358, 4.62], [0.0, 8.716, 4.62], [-2.179, 13.075, 6.152], [-6.537, 8.716, 6.152], [2.179, 4.358, 6.152], [2.179, 8.716, 6.152], [-2.179, 4.358, 6.152], [-2.179, 8.716, 6.152], [-2.129, 10.895, 7.647], [-6.569, 6.539, 7.718], [-6.558, 10.895, 7.647], [2.208, 6.532, 7.733], [-2.257, 2.184, 7.637], [-2.168, 6.534, 7.739], [-4.336, 10.978, 9.089], [-0.067, 2.132, 9.097], [-0.007, 10.906, 9.249], [-4.39, 6.595, 9.283], [0.038, 6.484, 9.332], [-4.35, 15.173, 9.369], [-4.145, 8.888, 10.682], [-8.614, 8.756, 10.716], [-0.019, 4.189, 10.75], [-0.256, 13.117, 10.795], [0.178, 8.722, 10.81], [-4.462, 12.922, 10.893], [-6.354, 9.479, 12.153], [-2.383, 4.089, 12.229], [-1.953, 9.147, 12.304], [-6.672, 12.356, 12.377], [2.464, 8.822, 12.475], [-2.39, 12.953, 12.515], [-3.224, 6.744, 13.143], [-0.462, 5.583, 14.064], [-8.058, 8.544, 14.209], [1.961, 6.951, 14.326], [-2.282, 11.342, 14.769], [-3.276, 4.209, 14.882], [-5.609, 9.726, 14.882], [-3.569, 14.069, 15.023], [2.558, 10.266, 15.187], [-0.974, 8.64, 15.232], [1.682, 3.63, 15.323], [-4.554, 7.027, 15.52], [-2.226, 6.408, 16.002], [-4.6, 11.745, 16.06], [0.031, 10.962, 16.08], [-7.956, 10.131, 16.102], [-0.823, 3.873, 16.081], [-3.416, 9.213, 16.134], [-1.141, 13.494, 16.155], [-6.848, 7.504, 16.11], [2.788, 5.67, 16.204], [1.37, 8.228, 16.381], [0.309, 5.963, 17.426], [3.847, 7.918, 17.445], [-2.283, 11.372, 17.572], [-3.143, 4.327, 17.652], [-5.708, 9.523, 17.649], [-5.314, 13.021, 18.517], [0.752, 9.751, 18.569], [-1.819, 14.837, 18.466], [-0.147, 2.663, 18.463], [-2.757, 7.781, 18.459], [-4.213, 15.245, 19.672], [-2.442, 3.087, 19.892], [-5.083, 8.206, 19.876], [0.961, 4.768, 19.739], [-1.671, 9.986, 19.726], [3.19, 9.205, 19.704], [-3.871, 5.641, 19.842], [-6.508, 10.898, 19.726], [-0.311, 7.454, 19.597], [-2.882, 12.694, 19.775], [2.075, 7.0, 20.741], [-0.556, 12.154, 21.087], [-7.539, 8.694, 20.902], [-1.408, 5.398, 20.948], [-4.074, 10.513, 20.819], [-3.541, 13.981, 22.016], [2.476, 10.336, 22.08], [-4.443, 6.817, 22.181], [1.674, 3.454, 22.0], [-0.941, 8.746, 21.956], [-6.893, 7.425, 23.18], [-0.72, 3.872, 23.062], [-3.38, 9.13, 23.02], [2.708, 5.706, 23.005], [0.127, 10.876, 23.349], [0.564, 1.296, 23.202], [-1.946, 6.622, 23.345], [-4.637, 11.765, 23.128], [1.349, 8.128, 23.131], [-1.275, 13.482, 23.594]]}, "structure_relaxed_in_r2scan": {"lattice_angstrom": [[4.358, 8.716, 0.0], [-8.716, 8.716, 0.0], [0.395, -3.452, 38.394]], "species": ["Sn", "Sn", "Sn", "Sn", "Sn", "Sn", "Sn", "Sn", "Sn", "Sn", "Ir", "Ir", "Ir", "Ir", "Ir", "Ir", "Ir", "Al", "Ir", "Al", "Al", "Al", "Al", "Al", "Al", "Al", "Ir", "Sb", "Sb", "Sb", "Sb", "Sb", "Sb", "Ir", "Ga", "Ga", "Ga", "Ga", "Ga", "Ga", "Sb", "Sb", "Sb", "Sb", "Sb", "Sb", "Al", "Al", "Al", "Al", "Al", "Al", "Sb", "Sb", "Sb", "Sb", "Sb", "Sb", "Ga", "Ga", "Ga", "Ga", "Ga", "Ga", "Sb", "Sb", "Sb", "Sb", "Sb", "Sb", "Al", "Al", "Al", "Al", "Al", "Al", "Sb", "Sb", "Sb", "Sb", "Sb", "Sb", "Ga", "Ga", "Ga", "Ga", "Ga", "Ga", "Sb", "Sb", "Sb", "Sb", "Sb", "Sb", "Al", "Al", "Al", "Al", "Al", "Al", "Sb", "Sb", "Sb", "Sb", "Sb", "Sb", "Ga", "Ga", "Ga", "Ga", "Ga", "Ga", "Sb", "Sb", "Sb", "Sb", "Sb", "Sb", "Sn", "Sn", "Al", "Al", "Al", "Al", "Al", "Sn", "Sn", "Sn", "Al", "Al", "Ir", "Ir", "Ir", "Ir", "Ir", "Ir", "Ir", "Ir", "Ir", "Ir", "Sn", "Sn", "Sn", "Sn", "Sn", "Sn", "Sn", "Sn", "Sn", "Sn", "Ir", "Ir", "Ir", "Ir", "Ir", "Ir", "Ir", "Ir", "Ir", "Ir", "Sn", "Sn", "Sn", "Sn", "Sn", "Sn", "Sn", "Sn", "Sn", "Sn", "Ir", "Ir", "Ir", "Ir", "Ir", "Ir", "Ir", "Ir", "Ir", "Ir"], "cartesian_positions_angstrom": [[-3.428, 7.837, -14.284], [-6.133, 13.005, -14.168], [-0.938, 2.503, -14.178], [-0.0, 9.251, -13.94], [-2.756, 14.534, -14.047], [2.97, 8.094, -13.215], [-3.244, 11.588, -12.981], [0.402, 12.628, -12.96], [-0.695, 6.027, -12.998], [-6.808, 9.897, -12.927], [-3.268, 6.373, -12.103], [-1.799, 3.964, -11.305], [-1.724, 13.658, -11.722], [-5.747, 12.12, -11.639], [-0.975, 10.562, -11.742], [-3.701, 15.851, -11.715], [-0.462, 1.428, -11.716], [-5.483, 7.426, -12.266], [0.908, 7.789, -11.482], [0.606, 3.628, -11.288], [2.497, 5.845, -11.566], [1.462, 10.303, -11.256], [-1.938, 8.337, -11.324], [-3.948, 13.483, -10.72], [-3.074, 10.66, -10.199], [3.326, 8.189, -10.21], [-4.162, 8.33, -10.082], [-5.891, 10.41, -9.551], [-2.791, 5.929, -9.595], [-6.434, 6.692, -9.62], [-0.977, 2.41, -9.191], [-0.031, 6.795, -9.194], [-0.434, 10.946, -9.13], [-2.372, 12.827, -8.878], [-4.305, 4.527, -7.768], [-4.315, 8.628, -7.693], [-4.569, 12.257, -7.961], [-0.07, -0.224, -7.827], [0.059, 4.473, -7.738], [-0.025, 8.808, -7.568], [-2.179, 13.075, -6.152], [-6.537, 8.716, -6.152], [2.179, 4.358, -6.152], [2.179, 8.716, -6.152], [-2.179, 4.358, -6.152], [-2.179, 8.716, -6.152], [-2.179, 10.896, -4.608], [-6.537, 6.537, -4.608], [-6.537, 10.896, -4.608], [2.179, 6.537, -4.608], [-2.179, 2.179, -4.608], [-2.179, 6.537, -4.608], [0.0, 10.896, -3.064], [-4.358, 6.537, -3.064], [-4.358, 10.896, -3.064], [-4.358, 15.254, -3.064], [0.0, 2.179, -3.064], [0.0, 6.537, -3.064], [-4.358, 4.358, -1.532], [-4.358, 8.716, -1.532], [-4.358, 13.075, -1.532], [0.0, 0.0, -1.532], [0.0, 4.358, -1.532], [0.0, 8.716, -1.532], [-2.179, 13.075, 0.0], [-6.537, 8.716, 0.0], [2.179, 4.358, 0.0], [2.179, 8.716, 0.0], [-2.179, 4.358, 0.0], [-2.179, 8.716, 0.0], [-2.179, 10.896, 1.544], [-6.537, 6.537, 1.544], [-6.537, 10.896, 1.544], [2.179, 6.537, 1.544], [-2.179, 2.179, 1.544], [-2.179, 6.537, 1.544], [0.0, 10.896, 3.088], [-4.358, 6.537, 3.088], [-4.358, 10.896, 3.088], [-4.358, 15.254, 3.088], [0.0, 2.179, 3.088], [0.0, 6.537, 3.088], [-4.358, 4.358, 4.62], [-4.358, 8.716, 4.62], [-4.358, 13.075, 4.62], [0.0, 0.0, 4.62], [0.0, 4.358, 4.62], [0.0, 8.716, 4.62], [-2.179, 13.075, 6.152], [-6.537, 8.716, 6.152], [2.179, 4.358, 6.152], [2.179, 8.716, 6.152], [-2.179, 4.358, 6.152], [-2.179, 8.716, 6.152], [-2.142, 10.895, 7.648], [-6.569, 6.541, 7.735], [-6.568, 10.896, 7.647], [2.203, 6.532, 7.748], [-2.256, 2.185, 7.651], [-2.171, 6.533, 7.751], [-4.35, 10.987, 9.081], [-0.062, 2.146, 9.119], [-0.023, 10.905, 9.241], [-4.389, 6.601, 9.297], [0.033, 6.493, 9.33], [-4.353, 15.196, 9.385], [-4.131, 8.91, 10.673], [-8.598, 8.783, 10.754], [-0.038, 4.211, 10.766], [-0.241, 13.111, 10.8], [0.192, 8.728, 10.818], [-4.472, 12.931, 10.883], [-6.32, 9.478, 12.187], [-2.39, 4.028, 12.238], [-1.959, 9.14, 12.302], [-6.679, 12.344, 12.366], [2.448, 8.906, 12.487], [-2.39, 12.908, 12.518], [-3.211, 6.714, 13.169], [-0.427, 5.58, 14.054], [-8.049, 8.548, 14.253], [1.935, 7.046, 14.366], [-2.266, 11.334, 14.81], [-3.253, 4.239, 14.922], [-5.608, 9.702, 14.929], [-3.543, 14.074, 14.993], [2.561, 10.256, 15.221], [-0.959, 8.663, 15.257], [1.709, 3.624, 15.316], [-4.536, 7.006, 15.541], [-2.192, 6.405, 16.039], [-4.574, 11.757, 16.038], [0.046, 11.001, 16.102], [-7.934, 10.128, 16.127], [-0.78, 3.867, 16.058], [-3.426, 9.211, 16.161], [-1.145, 13.489, 16.19], [-6.83, 7.501, 16.12], [2.81, 5.684, 16.174], [1.382, 8.24, 16.456], [0.344, 5.935, 17.425], [3.874, 7.897, 17.456], [-2.287, 11.353, 17.593], [-3.074, 4.275, 17.664], [-5.681, 9.465, 17.668], [-5.29, 13.036, 18.486], [0.707, 9.829, 18.581], [-1.818, 14.875, 18.477], [-0.163, 2.689, 18.441], [-2.757, 7.776, 18.455], [-4.196, 15.223, 19.69], [-2.404, 3.092, 19.942], [-5.054, 8.216, 19.919], [0.973, 4.751, 19.751], [-1.709, 9.971, 19.742], [3.17, 9.22, 19.66], [-3.868, 5.638, 19.778], [-6.518, 10.933, 19.631], [-0.292, 7.486, 19.541], [-2.866, 12.713, 19.755], [2.065, 7.028, 20.671], [-0.539, 12.124, 21.059], [-7.552, 8.75, 20.817], [-1.417, 5.469, 20.89], [-4.116, 10.589, 20.825], [-3.573, 13.954, 22.016], [2.475, 10.291, 22.078], [-4.372, 6.728, 22.147], [1.72, 3.342, 21.966], [-0.942, 8.739, 21.945], [-6.808, 7.42, 23.013], [-0.702, 3.873, 22.956], [-3.424, 9.089, 22.959], [2.616, 5.659, 22.896], [0.144, 10.842, 23.363], [0.557, 1.27, 23.191], [-1.92, 6.602, 23.33], [-4.634, 11.773, 23.195], [1.348, 8.089, 23.124], [-1.262, 13.431, 23.537]]}}], "notes_on_the_results": {"notes": ["in its cell the two crystals have mixed, so the interface isn't abrupt: the barrier there is that of the mixed layer found, and not of the contact's own crystal and face, and the interface energy includes the heat of that reaction, as far as this thin cell and short search let it go", "the search could add or remove atoms at the chemical potentials given, as if from a reservoir, and the interface energy includes what that gained; had the two crystals been their only source, with pure elements left over or the alloy's proportions shifted, the same cells would give 0.75 J/m², or less if those elements reacted in turn", "along (001) this ordered alloy is a stack of pure planes, and the search tried only three of each face's four endings, so which parent compound's layer meets the contact, and a surplus of up to a plane, may come from that limit or from only a slight preference"]}, "run_times": ["structure search with the learned potential PET-MAD, 2 runs (128 to 180 atoms): 849 to 994 s each on 16 vCPUs (AMD EPYC).", "r²SCAN relaxation in our DFT code (180 atoms): 869 s on 60 vCPUs (Intel Xeon).", "r²SCAN single point in our DFT code (180 atoms): 746 s on 60 vCPUs (Intel Xeon)."]}